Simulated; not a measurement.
{"formula": "BaNi2Ge", "space_group": "Pmmn", "property": "shifts of the vibrations at Γ with pressure", "method": {"name": "harmonic modes at Γ, from force constants by perturbation theory in r²SCAN, in cells with 2% less and more volume, with the shape and atoms relaxed", "program": "The DFT code, with our own scripts for the modes and their slopes", "known_error": "In our only test on a metal, Sb, the slope was nearly twice the measured one, while in 14 insulators without moments, half of 62 measured slopes, all under 10 cm⁻¹ per GPa, were met within 0.4."}, "notes": ["A Grüneisen parameter is −d ln ν/d ln V, and a slope is that times the frequency over the bulk modulus, both at zero pressure and 0 K.", "Under 50 cm⁻¹ neither a Grüneisen parameter nor a slope counts as a value, since a small error in the forces can change them much.", "In our tests, two codes' Grüneisen parameters differed by up to 0.15 for lines above 170 cm⁻¹, and mostly by up to 0.4 for those from 90 to 150, and none under 90 was compared. For a line near 90 cm⁻¹ that pressure softens fast, they were −5.9 and −4.4.", "In our tests on 20 non-magnetic metals in r²SCAN, 1.5 times the k-points along each axis changed the highest line's Grüneisen parameter by 3% or less in 18, and by 10 and 14% in the other two.", "The k-points can move a metal's low modes far: in our tests a denser mesh raised one by half in one metal, and made a large imaginary one real in another."], "caution": "Some of these results are doubtful; see the notes after them.", "structure": {"origin_choice": 2, "cell": {"a": 4.128, "b": 6.658, "c": 5.968}, "sites": [["Ba", "2a", 0.25, 0.25, 0.1204], ["Ni", "4e", 0.25, 0.0655, 0.5922], ["Ge", "2b", 0.25, 0.75, 0.3979]], "relaxed_in": "r²SCAN", "starting_structure": "a calculated one from the Open Quantum Materials Database"}, "values": {"highest_mode_slope_cm-1_per_GPa": 6.0, "highest_mode_gruneisen_parameter": 1.34, "least_gruneisen_parameter_of_modes_from_50_cm-1": 0.5, "modes": [{"frequency_cm-1": 50, "symmetry": "B3u", "allowed_in": "infrared", "gruneisen_parameter": null, "slope_cm-1_per_GPa": null, "kinetic_energy_and_motion": "Ba 58%, Ni 28%"}, {"frequency_cm-1": 51, "symmetry": "B2u", "allowed_in": "infrared", "gruneisen_parameter": 2.8, "slope_cm-1_per_GPa": 2.2, "kinetic_energy_and_motion": "Ba 52%, Ni 30%, Ge 18%"}, {"frequency_cm-1": 53, "symmetry": "B2g", "allowed_in": "Raman", "gruneisen_parameter": 1.2, "slope_cm-1_per_GPa": 1.0, "kinetic_energy_and_motion": "Ba 100%"}, {"frequency_cm-1": 84, "symmetry": "Ag", "allowed_in": "Raman", "gruneisen_parameter": 1.5, "slope_cm-1_per_GPa": 2.0, "kinetic_energy_and_motion": "Ba 89%"}, {"frequency_cm-1": 88, "symmetry": "B3g", "allowed_in": "Raman", "gruneisen_parameter": 1.4, "slope_cm-1_per_GPa": 1.9, "kinetic_energy_and_motion": "Ba 99%"}, {"frequency_cm-1": 116, "symmetry": "B1u", "allowed_in": "infrared", "gruneisen_parameter": 2.1, "slope_cm-1_per_GPa": 3.8, "kinetic_energy_and_motion": "Ba 54%, Ge 32%"}, {"frequency_cm-1": 116, "symmetry": "B2u", "allowed_in": "infrared", "gruneisen_parameter": 0.8, "slope_cm-1_per_GPa": 1.4, "kinetic_energy_and_motion": "Ni 94%"}, {"frequency_cm-1": 120, "symmetry": "Ag", "allowed_in": "Raman", "gruneisen_parameter": 0.6, "slope_cm-1_per_GPa": 1.0, "kinetic_energy_and_motion": "Ge 86%"}, {"frequency_cm-1": 137, "symmetry": "B3g", "allowed_in": "Raman", "gruneisen_parameter": 0.5, "slope_cm-1_per_GPa": 1.1, "kinetic_energy_and_motion": "Ni 75%, Ge 25%"}, {"frequency_cm-1": 139, "symmetry": "Au", "allowed_in": "neither Raman nor infrared", "gruneisen_parameter": 1.6, "slope_cm-1_per_GPa": 3.4, "kinetic_energy_and_motion": "Ni 100%; stretches Ni–Ge"}, {"frequency_cm-1": 140, "symmetry": "B2g", "allowed_in": "Raman", "gruneisen_parameter": 1.0, "slope_cm-1_per_GPa": 2.2, "kinetic_energy_and_motion": "Ge 56%, Ni 43%"}, {"frequency_cm-1": 156, "symmetry": "B1u", "allowed_in": "infrared", "gruneisen_parameter": 0.6, "slope_cm-1_per_GPa": 1.5, "kinetic_energy_and_motion": "Ni 54%, Ge 42%"}, {"frequency_cm-1": 158, "symmetry": "B3g", "allowed_in": "Raman", "gruneisen_parameter": 1.3, "slope_cm-1_per_GPa": 3.1, "kinetic_energy_and_motion": "Ni 79%, Ge 21%"}, {"frequency_cm-1": 172, "symmetry": "Ag", "allowed_in": "Raman", "gruneisen_parameter": 1.05, "slope_cm-1_per_GPa": 2.8, "kinetic_energy_and_motion": "Ni 92%"}, {"frequency_cm-1": 228, "symmetry": "B1g", "allowed_in": "Raman", "gruneisen_parameter": 1.36, "slope_cm-1_per_GPa": 4.8, "kinetic_energy_and_motion": "Ni 100%; stretches Ni–Ge"}, {"frequency_cm-1": 232, "symmetry": "B3g", "allowed_in": "Raman", "gruneisen_parameter": 1.05, "slope_cm-1_per_GPa": 3.8, "kinetic_energy_and_motion": "Ge 54%, Ni 45%; stretches Ni–Ge"}, {"frequency_cm-1": 238, "symmetry": "B1u", "allowed_in": "infrared", "gruneisen_parameter": 1.13, "slope_cm-1_per_GPa": 4.2, "kinetic_energy_and_motion": "Ni 97%; stretches Ni–Ge"}, {"frequency_cm-1": 247, "symmetry": "Ag", "allowed_in": "Raman", "gruneisen_parameter": 1.16, "slope_cm-1_per_GPa": 4.4, "kinetic_energy_and_motion": "Ni 97%; stretches Ni–Ge"}, {"frequency_cm-1": 248, "symmetry": "B2u", "allowed_in": "infrared", "gruneisen_parameter": 1.17, "slope_cm-1_per_GPa": 4.5, "kinetic_energy_and_motion": "Ge 60%, Ni 40%; stretches Ni–Ge"}, {"frequency_cm-1": 267, "symmetry": "B3u", "allowed_in": "infrared", "gruneisen_parameter": 1.23, "slope_cm-1_per_GPa": 5.1, "kinetic_energy_and_motion": "Ge 64%, Ni 36%; stretches Ni–Ge"}, {"frequency_cm-1": 289, "symmetry": "B2g", "allowed_in": "Raman", "gruneisen_parameter": 1.34, "slope_cm-1_per_GPa": 6.0, "kinetic_energy_and_motion": "Ni 57%, Ge 43%; stretches Ni–Ge"}], "bulk_modulus_GPa": 64, "percent_change_of_axes_for_1_percent_of_volume": {"a": 0.21, "b": 0.31, "c": 0.48}}, "ground_state": {"method": "r²SCAN", "program": "dft", "energy_above_hull_meV_per_atom": 19, "magnetic_order": "none"}, "notes_on_the_results": {"notes": ["If it's really a metal, free electrons largely hide the infrared lines.", "A separate calculation of its harmonic spectrum, by frozen waves, found no imaginary mode at its own wavevectors."]}, "run_times": {"this_property": ["r²SCAN relaxation in a fixed cell, 8 runs (8 atoms, 540 k-points): from 13 s (1 step) to 33 s (2 steps) on 16 vCPUs (Intel Xeon), summing to 2.9 min.", "r²SCAN DFPT Γ-point phonons with their ground state, 3 runs (8 atoms, 540 k-points): 19 to 29 min each on 16 vCPUs (Intel Xeon), summing to 77 min.", "Together these used 21 vCPU-hours."]}}